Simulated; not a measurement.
{"series": "Exchange of Me in SiH2Me2 with a co-reactant, in the gas", "what_changes": "the co-reactant", "about": "These values are gathered from the members' own records, and the series may have further members that aren't given here. A pair of members is compared in the methods that have both. The methods disagree on it if two put it in opposite orders, each by more than any stated margin, and it's otherwise too close to tell if one is within that margin. Signs are counted likewise. A percentage is null where the mean size is within the margin. Agreement between methods doesn't show that they're right.", "quantities": [{"quantity": "the reaction's enthalpy at 298 K, in kJ/mol", "methods_and_checks": ["Single points, in Gaussian bases, on PBE0-D3(BJ) structures, with shared vibrational and spin–orbit terms. CCSD(T) is in a triple-zeta basis, with MP2's correction to quadruple zeta. A member may never have been made. The check that follows covers only the members that are marked as within it. On 30 measured exchange enthalpies (nearly all the mean, per ligand, of replacing all of a centre's halides, methyls or hydrides with HF or water), ωB97M-V is off by a mean of 5 kJ/mol (11%), and passes the marks that were set beforehand."], "members": [{"member": "HF, which leaves F on the centre and gives H–Me", "note": "It's within the check.", "ωB97M-V": -137.6, "PBE0-D3(BJ)": -128.2, "r²SCAN-D4": -141.2, "ωB97M(2)": -138.0, "CCSD(T)": -138.8}, {"member": "NH3, which leaves NH2 on the centre and gives H–Me", "note": "It's within the check.", "ωB97M-V": -51.5, "PBE0-D3(BJ)": -47.4, "r²SCAN-D4": -52.0, "ωB97M(2)": -52.1, "CCSD(T)": -52.6}, {"member": "H2O, which leaves OH on the centre and gives H–Me", "note": "It's within the check.", "ωB97M-V": -93.8, "PBE0-D3(BJ)": -86.8, "r²SCAN-D4": -96.6, "ωB97M(2)": -94.7, "CCSD(T)": -95.3}], "agreement": {"margin": 4.0, "all methods": {"on_each_member's_sign": {"agree": 3, "disagree": 0}, "on_each_pair's_order": {"agree": 3, "disagree": 0}}, "PBE0-D3(BJ) against ωB97M-V": {"on_each_member's_sign": {"agree": 3, "disagree": 0}, "on_each_pair's_order": {"agree": 3, "disagree": 0}, "mean_difference": 6.83, "mean_absolute_difference_as_percent_of_the_mean_size": 7.2, "mean_absolute_difference_in_changes_between_members_as_percent_of_their_mean_size": 6.2}, "r²SCAN-D4 against ωB97M-V": {"on_each_member's_sign": {"agree": 3, "disagree": 0}, "on_each_pair's_order": {"agree": 3, "disagree": 0}, "mean_difference": -2.3, "mean_absolute_difference_as_percent_of_the_mean_size": 2.4, "mean_absolute_difference_in_changes_between_members_as_percent_of_their_mean_size": 3.6}, "ωB97M(2) against ωB97M-V": {"on_each_member's_sign": {"agree": 3, "disagree": 0}, "on_each_pair's_order": {"agree": 3, "disagree": 0}, "mean_difference": -0.633, "mean_absolute_difference_as_percent_of_the_mean_size": 0.7, "mean_absolute_difference_in_changes_between_members_as_percent_of_their_mean_size": 0.6}, "CCSD(T) against ωB97M-V": {"on_each_member's_sign": {"agree": 3, "disagree": 0}, "on_each_pair's_order": {"agree": 3, "disagree": 0}, "mean_difference": -1.27, "mean_absolute_difference_as_percent_of_the_mean_size": 1.3, "mean_absolute_difference_in_changes_between_members_as_percent_of_their_mean_size": 0.5}}}, {"quantity": "the saddle point's enthalpy over the separate reactants at 298 K, in kJ/mol", "methods_and_checks": ["Single points, in Gaussian bases, on PBE0-D3(BJ) structures, with shared vibrational and spin–orbit terms. CCSD(T) is in a triple-zeta basis, with MP2's correction to quadruple zeta. A member may never have been made. The check that follows covers only the members that are marked as within it. A check on 9 measured activation energies (of β-hydride elimination from alkyls of B, Al and Ga, and of the decay of SiH4, Si2H6 and GeH4) missed its marks, as only 5 gave a saddle in PBE0. With ωB97M-V added for such saddles, 9 of the same cases give one, and ωB97M-V is off by a mean of 10 kJ/mol (6.3%), and most on Si2H6, whose saddle lies under its products. Its changes between like molecules are 83% off, and too few are clear for a verdict. Any complex of the two reactants isn't calculated here. Where a Lewis acid meets a base such as NH3 or H2O, the barrier from their complex can be higher by 100 kJ/mol or more."], "members": [{"member": "HF, which leaves F on the centre and gives H–Me", "ωB97M-V": 139.6, "PBE0-D3(BJ)": 134.3, "r²SCAN-D4": 124.1, "ωB97M(2)": 148.1, "CCSD(T)": 153.4}, {"member": "NH3, which leaves NH2 on the centre and gives H–Me", "ωB97M-V": 205.9, "PBE0-D3(BJ)": 193.7, "r²SCAN-D4": 192.8, "ωB97M(2)": 212.4, "CCSD(T)": 212.3}, {"member": "H2O, which leaves OH on the centre and gives H–Me", "ωB97M-V": 185.1, "PBE0-D3(BJ)": 176.0, "r²SCAN-D4": 169.4, "ωB97M(2)": 193.0, "CCSD(T)": 194.6}], "agreement": {"margin": 4.0, "all methods": {"on_each_member's_sign": {"agree": 3, "disagree": 0}, "on_each_pair's_order": {"agree": 3, "disagree": 0}}, "PBE0-D3(BJ) against ωB97M-V": {"on_each_member's_sign": {"agree": 3, "disagree": 0}, "on_each_pair's_order": {"agree": 3, "disagree": 0}, "mean_difference": -8.87, "mean_absolute_difference_as_percent_of_the_mean_size": 5.0, "mean_absolute_difference_in_changes_between_members_as_percent_of_their_mean_size": 10.4}, "r²SCAN-D4 against ωB97M-V": {"on_each_member's_sign": {"agree": 3, "disagree": 0}, "on_each_pair's_order": {"agree": 3, "disagree": 0}, "mean_difference": -14.8, "mean_absolute_difference_as_percent_of_the_mean_size": 8.3, "mean_absolute_difference_in_changes_between_members_as_percent_of_their_mean_size": 3.9}, "ωB97M(2) against ωB97M-V": {"on_each_member's_sign": {"agree": 3, "disagree": 0}, "on_each_pair's_order": {"agree": 3, "disagree": 0}, "mean_difference": 7.63, "mean_absolute_difference_as_percent_of_the_mean_size": 4.3, "mean_absolute_difference_in_changes_between_members_as_percent_of_their_mean_size": 3.0}, "CCSD(T) against ωB97M-V": {"on_each_member's_sign": {"agree": 3, "disagree": 0}, "on_each_pair's_order": {"agree": 3, "disagree": 0}, "mean_difference": 9.9, "mean_absolute_difference_as_percent_of_the_mean_size": 5.6, "mean_absolute_difference_in_changes_between_members_as_percent_of_their_mean_size": 11.2}}}]}